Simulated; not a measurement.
{"formula": "La2SnGe", "space_group": "P2_1/m", "property": "electric field gradients and quadrupole couplings", "method": {"name": "r²SCAN", "program": "dft", "known_error": "In our tests on 74 crystals, 83 quadrupole couplings of various elements lay typically 10% from the measured ones, and within 25% four times in five, though small ones can be far off."}, "notes": ["The gradients are for atoms at rest. Vzz is the tensor's principal value of largest size. A coupling is the size of eQVzz/h, for the isotope's tabulated quadrupole moment Q (Stone, IAEA, INDC(NDS)-0833, 2021). A site's number counts its element's sites in the structure's order.", "Spin–orbit coupling is left out, which can move the gradients at and beside Sn. In our tests it moved some heavy elements' by next to nothing, and Bi's in Bi₂Se₃ by over half."], "caution": "Some of these results are doubtful; see the notes after them.", "values": {"sites": {"La1": {"Vzz_1e21_V_per_m2": 4.33, "asymmetry": 0.57, "Vzz_axis": "at 88° to its shortest bond (to Ge)", "isotope": "139La", "quadrupole_coupling_size_MHz": 21.6, "highest_NQR_line_MHz": 4.46}, "La2": {"Vzz_1e21_V_per_m2": 4.66, "asymmetry": 0.72, "Vzz_axis": "at 89° to its shortest bond (to Ge)", "isotope": "139La", "quadrupole_coupling_size_MHz": 23.2, "highest_NQR_line_MHz": 4.7}, "Sn": {"Vzz_1e21_V_per_m2": -17.9, "asymmetry": 0.55}, "Ge": {"Vzz_1e21_V_per_m2": -9.31, "asymmetry": 0.09, "isotope": "73Ge", "quadrupole_coupling_size_MHz": 44.1, "highest_NQR_line_MHz": 7.35}}}, "structure": {"cell": {"a": 6.323, "b": 4.269, "c": 9.212, "beta": 107.09}, "sites": [["La", "2e", 0.1951, 0.25, 0.4238], ["La", "2e", 0.7176, 0.25, 0.9382], ["Sn", "2e", 0.6274, 0.25, 0.2893], ["Ge", "2e", 0.1225, 0.25, 0.7932]], "relaxed_in": "r²SCAN", "starting_structure": "a calculated one from the Alexandria database"}, "ground_state": {"method": "r²SCAN", "program": "dft", "energy_above_hull_meV_per_atom": 23, "magnetic_order": "none"}, "notes_on_the_results": {"notes": ["At Sn and Ge, a coarser mesh of k-points may change the gradient by up to a quarter, or by 0.04 × 10²¹ V/m² where it is small."]}, "run_times": {"this_property": ["r²SCAN single point with electric field gradients, 2 runs (8 atoms): 21 s (864 k-points) and 40 s (1,680 k-points) on 16 vCPUs (AMD EPYC)."]}}